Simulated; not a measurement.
{"material": "amorphous Si₈₇Mg₁₃ oxynitride with 58% N", "nominal_atomic_percent": {"Mg": 5.31, "N": 34.32, "O": 24.85, "Si": 35.52}, "how_its_cells_were_made": "The learned potential PET-MAD-S 1.6 cooled 6 melts of about 99 atoms (starting temperature 3900 to 4300 K) at 86 to 95 K/ps, with its pressure corrected to DFT's, to 45% of their starting temperature, and then to 300 K in a few ps. VASP, in r²SCAN+rVV10 without spin, then relaxed each glass's atoms and volume at 0 K. Springs kept the hot anions from pairing. So fast a quench leaves more disorder than a real glass has, and the composition may really crystallise or unmix.", "cells": 6, "density": {"method": "The volume that VASP's r²SCAN+rVV10 gave after the learned potential's quench.", "known_error": "It was 4% from the measured density (root mean square) in 45 oxide glasses and dense films.", "g_per_cm3": 2.8}, "thermal_conductivity": {"method": "Calculated by the harmonic theory of Allen and Feldman, in r²SCAN+rVV10 without spin, by our plane-wave PAW DFT code. That relaxed each cell's atoms again at its volume, to 0.003 eV/Å, and found its force constants by perturbation theory, at 500 eV and Γ. They were interpolated to 4×4×4 wavevectors, with the long-ranged forces of the Born charges. A mode's diffusivity sums its couplings to the others by the heat flux, and we gave that sum's delta function a Gaussian's standard deviation of 1.6 to 1.7 meV, which is four spacings of the lower half of the modes. The modes have Bose–Einstein statistics, and the structure is frozen at every temperature. Anharmonicity, the long free paths of sound waves, any electrons' heat and a film's interfaces are left out.", "known_error": "It usually reads low, and it failed its check on films. For about 55 bulk oxide glasses at room temperature, it gave a median 0.8 of the measured value, and 0.65 to 1.1 for eight in ten. About a quarter of those were measured as diffusivities, which we multiplied by our own heat capacities. For 19 oxide and nitride films the median was 0.8 too, but that range was 0.5 to 1.6, and it predicted the changes between one laboratory's films no better than assuming none. In–Zn and In–Ga–Zn oxides read 0.45 to 0.75, and no oxide of Hf or Zr could be checked. Other temperatures are nearly unchecked, and the cold values can be much lower still, as Si₃N₄'s was at 100 K.", "numerical_tests": "In tests on three to fourteen oxide cells each, other k-points, a higher cutoff or HSE06 moved the value at 300 K by under 2%. Twice the atoms moved Al₂O₃'s by 2%, and SiO₂'s by −1 ± 8%. VASP's force constants, with our own sum, agreed within 3% in two cells.", "cautions": ["Some of these results are doubtful; see the notes after them."], "at_300_k_w_per_m_k": 1.19, "its_standard_error_over_the_cells": 0.02, "by_cell_at_300_k_w_per_m_k": {"1": 1.14, "2": 1.16, "3": 1.23, "4": 1.21, "5": 1.2, "6": 1.23}, "thermal_diffusivity_at_300_k_mm2_per_s": 0.59, "by_temperature_w_per_m_k": {"100 K": 0.473, "150 K": 0.737, "200 K": 0.935, "250 K": 1.08, "300 K": 1.19, "400 K": 1.34, "500 K": 1.44, "600 K": 1.5}, "notes_on_the_results": {"cautions": ["In cells 1, 3, 5 and 6, halving or doubling the Gaussian changes the value at 100 K by 10 to 15%."]}}, "minimum_thermal_conductivity": {"method": "Cahill and Pohl's formula, for comparison, with the speeds of sound from Voigt's averages of VASP's r²SCAN+rVV10 elastic constants. For those a learned potential proposed how the ions follow a strain.", "known_error": "For about 75 oxides and nitrides, the value at 300 K was a median 1.0 times the measured one, and 0.7 to 1.6 for eight in ten. Such cells' Young's moduli average about a fifth under the measured ones, so the speeds are probably a tenth low.", "longitudinal_and_transverse_speeds_km_per_s": [8.55, 4.95], "at_300_k_w_per_m_k": 1.4, "at_high_temperature_w_per_m_k": 2.0}, "thermodynamics": {"method": "Our harmonic sums over the same r²SCAN+rVV10 modes of our DFT code, at constant volume.", "known_error": "They weren't checked against measurements. They leave out anharmonicity, expansion, the glass transition and the configurational entropy.", "heat_capacity_j_per_g_k": {"100 K": 0.204, "150 K": 0.361, "200 K": 0.501, "250 K": 0.621, "300 K": 0.722, "400 K": 0.873, "500 K": 0.973, "600 K": 1.04}, "vibrational_entropy_at_300_k_j_per_k_and_mole_of_atoms": 11.8, "zero_point_energy_mev_per_atom": 106.0}, "vibrations": {"method": "Our sums over the same harmonic r²SCAN+rVV10 modes and Allen–Feldman diffusivities of our DFT code, with the cells pooled. A participation ratio is 1 where all atoms share a mode's energy equally.", "known_error": "They weren't checked against measurements. In four cells of various glasses, VASP's wavenumbers agreed within about 5 cm⁻¹ (root mean square). So small a cell describes the lowest band poorly, and overstates a localised mode's participation ratio.", "columns": ["per cent of the modes", "their mean diffusivity in mm²/s", "per cent of the conductivity at 300 K", "their mean participation ratio at Γ", "per cent of the infrared intensity at Γ, by the Born charges of every cell"], "by_wavenumber_per_cm": {"0 to 100": [1.9, 1.598, 8.8, 0.21, 0.1], "100 to 200": [9.8, 0.817, 22.3, 0.4, 0.8], "200 to 300": [12.4, 0.71, 22.9, 0.45, 1.5], "300 to 400": [13.7, 0.616, 19.6, 0.48, 3.4], "400 to 500": [11.9, 0.494, 11.9, 0.47, 8.2], "500 to 600": [8.0, 0.394, 5.3, 0.43, 4.9], "600 to 700": [7.2, 0.327, 3.3, 0.36, 5.6], "700 to 800": [8.3, 0.24, 2.2, 0.31, 11.1], "800 to 900": [7.6, 0.224, 1.5, 0.24, 20.7], "900 to 1000": [7.1, 0.225, 1.0, 0.19, 21.8], "1000 to 1100": [6.2, 0.26, 0.8, 0.18, 14.0], "1100 to 1200": [4.8, 0.225, 0.4, 0.13, 6.4], "1200 to 1300": [1.2, 0.132, 0.0, 0.05, 1.4]}}, "dielectric_response": {"method": "Perturbation theory in r²SCAN+rVV10 by our DFT code, on a shifted 2×2×2 mesh, with the ions' part from the harmonic modes at Γ. One soft mode can dominate that part in a cell, so these are medians over every cell.", "known_error": "These weren't themselves checked against measurements. In 356 oxide cells both constants were a median 2% above those of a method in VASP, whose static constant erred by about 25% against measured oxides. That one was 1.6 to 1.8 times too high for five of nine films with much La or Zr, and only 0.4 to 0.6 of the four highest measured constants, those of Nb₂O₅, SrTa₂O₆, LaLuO₃ and a bismuth borate.", "electronic_dielectric_constant": 3.28, "static_dielectric_constant": 7.12, "mean_born_charges_e": {"Mg": 2.09, "N": -2.24, "O": -1.91, "Si": 3.21}}, "run_times": ["r²SCAN+rVV10 relaxation, perturbation theory with a field and Allen–Feldman sums in our DFT code, 6 runs (98 to 101 atoms): 338 to 409 s each on 16 vCPUs (AMD EPYC)."]}